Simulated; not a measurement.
{"compound": "Zn2(C6H19N4Si)2(hmds)2", "formula": "C24H74N10Si6Zn2", "g_per_mol": 802.2, "ligands_with_charges_guessed_from_their_bond_lengths": {"C6H19N4Si": "CN(C)[Si]([NH-])(N(C)C)N(C)C, bound by 1 N to 2 metal atoms", "hmds": "C[Si](C)(C)[N-][Si](C)(C)C, bound by 1 N"}, "crystal": "The start is a measured structure (at 150 K, Cosham et al., 2014, doi:10.1039/c3dt52602j; COD 7028305). As it's used here, it's in P2_1/c and is made of molecules, with 2 C24H74N10Si6Zn2 in a primitive cell.", "method": "Plane-wave PAW DFT in VASP 6.6.1, at 520 eV, without spin–orbit coupling. rev-vdW-DF2 relaxed the crystal, with its cell and in its starting symmetry unless a mode at Γ proved clearly unstable, and the free molecule. r²SCAN-D4, r²SCAN+rVV10 and, in all but the dearest crystals, PBE0-D4 are single points on those structures. The compound is taken to stay this crystal and to evaporate whole: melting, other crystal forms, the loss of a ligand and decomposition weren't calculated, so a value doesn't show that it can be sublimed. Each molecule is in a cube that keeps it over 9 Å from its images, with a dipole correction. The crystal's k-mesh is 2×2×1 for its energies, in a primitive cell of 8.9×10.8×21.7 Å, and repeats over at least 10.5 Å for its relaxation. PBE0's exact exchange is cut off at 7 Å in both phases. No other size of molecule was tried in the vapour. Its vibrations weren't calculated, so it has no vapour pressure, and the crystal's stability is untested.", "known_errors": ["In a check against measurements, rev-vdW-DF2 met our marks for enthalpies and temperatures, but missed our mark for changes between like compounds. They're mostly halides, carbonyls, cyclopentadienyls and β-diketonates, with no amide or alkoxide. Some vibrations, single points and gases' shapes were redone after its first scores.", "On 69 measured crystals the enthalpy's mean error was 13% in rev-vdW-DF2, 13% in r²SCAN-D4, 19% in r²SCAN+rVV10 and 11% in PBE0-D4, with biases of +8%, +3%, +17% and +3%. Part of that is the measurements', as two of one compound differ by 13% on average, in the 39 that have several. In rev-vdW-DF2 the change between 92 like pairs was off by 14 kJ/mol (81% of its mean size), with the right sign in 40 of the 53 changes of 10 kJ/mol or more.", "On 29, the kelvins at which a measured pressure is reached were off by 8%, 12%, 8% and 12%, in that order of methods, and the pressures by a mean 1.0, 1.6, 1.0 and 1.7 powers of ten. For the 16 metal-organics, hypothetical packings included, log10 of the calculated pressure over the measured one averaged +1.2, +1.9, +0.1 and +2.4, and 9 M(acac)3's entropies of sublimation were 12 to 20% too high, which r²SCAN+rVV10's high enthalpies offset.", "Hypothetical packings were off by 24% in 25 enthalpies and 15% in 6 temperatures, in rev-vdW-DF2. The worst temperature, ZrBr4's, was off by -44%.", "A second DFT program, our DFT code, repeated 44 early crystals' static energies on the same structures. It differed by a mean 1.5% in r²SCAN+rVV10, but was always lower in rev-vdW-DF2: by 4 to 7% for compounds with carbon, and by up to 18% for halides.", "In small crystals, 680 eV (six tested) or finer grids (five) moved the static energies by 0.6% at most. Another 3 Å on the least vacuum and the mesh's least repeat (eleven) moved them by up to 0.3%, or 2% in SbI3. A larger cell for the vibrations moved six crystals' entropies by up to 1.6%, and their lowest optical modes by up to 7%, but in 39 whose first cell had forces of over 0.04 eV/Å it moved the entropy by up to 6%, and in 17 of those a low mode by 10 to 58%. ", "For a random 30 early molecules of over 35 atoms, a longer search of the gas's shapes, from another seed, gained at most 0.6 kJ/mol (0.3% of the static energy). "], "spin": {"net_unpaired_electrons": "0", "about": "No other spin of the crystal's own molecule was calculated. The monomer's spin was chosen separately."}, "sublimation": [{"change": "Zn2(C6H19N4Si)2(hmds)2, crystal → Zn2(C6H19N4Si)2(hmds)2, gas", "static_energy_kJ_per_mol": {"rev-vdW-DF2": 193.3, "r²SCAN-D4": 172.0, "r²SCAN+rVV10": 203.0, "PBE0-D4": 159.3, "range": "43.7 kJ/mol, 24% of their mean size"}, "enthalpy_at_298_K_kJ_per_mol_guessed_as_2RT_less": {"rev-vdW-DF2": 188.4, "r²SCAN-D4": 167.0, "r²SCAN+rVV10": 198.1, "PBE0-D4": 154.3, "range": "43.8 kJ/mol, 25% of their mean size"}}, {"change": "1/2 Zn2(C6H19N4Si)2(hmds)2, crystal → ZnC12H37N5Si3 (the monomer), gas", "static_energy_kJ_per_mol": {"rev-vdW-DF2": 156.9, "r²SCAN-D4": 155.9, "r²SCAN+rVV10": 174.0, "PBE0-D4": 151.7, "range": "22.3 kJ/mol, 14% of their mean size"}, "enthalpy_at_298_K_kJ_per_mol_guessed_as_2RT_less": {"rev-vdW-DF2": 151.9, "r²SCAN-D4": 151.0, "r²SCAN+rVV10": 169.0, "PBE0-D4": 146.7, "range": "22.3 kJ/mol, 14% of their mean size"}}], "parts_of_the_first_static_energy_kJ_per_mol": {"parting_the_rigid_molecules_in_rev-vdW-DF2": 203.7, "their_relaxing_in_the_gas_in_rev-vdW-DF2": -10.3, "the_D4_term_of_r²SCAN-D4": 129.6, "the_D4_term_of_PBE0-D4": 200.2}, "in_rev-vdW-DF2": {"mean_bonds_Å": {"measured": {"Zn–N": 2.023}, "relaxed_crystal": {"Zn–N": 2.028}, "gas": {"Zn–N": 1.994}}, "crystal": {"density_g_per_cm3": 1.292, "short_contacts_between_molecules_Å": {"C···H": 2.68, "H···H": 2.26, "Si···H": 3.29}, "space_group": "P2_1/c", "hall_symbol": "-P 2ybc", "cell_Å_and_degrees": [8.918, 21.672, 10.836, 90.0, 100.184, 90.0], "fractional_sites": "Zn 0.1019 0.5463 0.5676; Si 0.3865 0.6212 0.6988; Si 0.1411 0.5943 0.8485; Si 0.8596 0.6052 0.4013; N 0.2072 0.5928 0.7075; N 0.7416 0.5988 0.2577; N 0.0553 0.6060 0.3787; N 0.8194 0.6734 0.4716; N 0.8646 0.5403 0.4953; C 0.5942 0.5682 0.2406; C 0.7555 0.6418 0.1572; C 0.0892 0.5665 0.2766; C 0.1310 0.6659 0.3738; C 0.6953 0.7140 0.4168; C 0.9100 0.7001 0.5837; C 0.4644 0.5865 0.5627; C 0.3888 0.7081 0.6823; C 0.5325 0.6029 0.8425; C 0.2125 0.5273 0.9540; C 0.9263 0.5944 0.8269; C 0.1957 0.6671 0.9421; H 0.4990 0.6015 0.2402; H 0.5918 0.5346 0.3162; H 0.5721 0.5431 0.1504; H 0.7529 0.6174 0.0672; H 0.8632 0.6677 0.1786; H 0.6614 0.6761 0.1422; H 0.0592 0.5895 0.1842; H 0.0248 0.5231 0.2720; H 0.2122 0.5553 0.2911; H 0.2549 0.6594 0.3798; H 0.1130 0.6953 0.4519; H 0.0893 0.6907 0.2847; H 0.6239 0.7264 0.4872; H 0.6211 0.6918 0.3377; H 0.7383 0.7580 0.3831; H 0.9588 0.7453 0.5625; H 0.0047 0.6696 0.6244; H 0.8388 0.7088 0.6562; H 0.4996 0.5381 0.5826; H 0.3830 0.5868 0.4734; H 0.5662 0.6125 0.5474; H 0.3084 0.7250 0.6002; H 0.5038 0.7241 0.6726; H 0.3593 0.7307 0.7661; H 0.4957 0.6168 0.9302; H 0.6390 0.6278 0.8379; H 0.5603 0.5533 0.8497; H 0.3371 0.5293 0.9842; H 0.1601 0.5277 0.0389; H 0.1849 0.4830 0.9055; H 0.8833 0.6420 0.8126; H 0.8900 0.5767 0.9123; H 0.8677 0.5668 0.7476; H 0.3189 0.6740 0.9733; H 0.1504 0.7079 0.8870; H 0.1430 0.6660 0.0272; H 0.7854 0.5412 0.5532"}, "gas": {"Zn2(C6H19N4Si)2(hmds)2": {"search": "The learned potential OrbMol-v2 relaxed 40 shaken starts, with any groups turned, and no other isomer tried. DFT relaxed the shape that it has in the crystal's start, and the potential's lowest. They ended within 0.3 kJ/mol.", "ligand_atoms_at_bonding_distance": "Zn has 3 N (×2)", "dipole_D": 0.08, "structure_Å": "Zn 1.025 -0.818 0.600; Zn -1.011 0.825 -0.591; Si 2.650 -3.381 1.236; Si 3.261 -0.796 2.761; Si -2.595 3.411 -1.196; Si -3.252 0.866 -2.763; Si 1.922 0.485 -2.025; Si -1.948 -0.523 2.010; N 2.414 -1.692 1.542; N -2.388 1.723 -1.529; N 1.334 1.392 -3.373; N 1.587 -1.217 -2.301; N 3.625 0.706 -1.846; N -1.376 -1.443 3.355; N -1.649 1.177 2.327; N -3.640 -0.770 1.781; N 1.018 0.873 -0.574; N -1.005 -0.874 0.574; C 0.907 2.777 -3.294; C 1.644 0.975 -4.732; C 0.239 -1.572 -2.729; C 2.577 -2.114 -2.891; C 4.393 1.614 -2.682; C 4.467 -0.062 -0.942; C -0.912 -2.814 3.265; C -1.712 -1.050 4.715; C -0.318 1.538 2.798; C -2.667 2.054 2.896; C -4.414 -1.712 2.574; C -4.470 -0.003 0.864; C 1.246 -4.048 0.159; C 4.255 -3.726 0.300; C 2.701 -4.422 2.812; C 2.426 -0.968 4.447; C 3.333 1.056 2.366; C 5.056 -1.358 2.935; C -1.184 4.030 -0.100; C -4.200 3.771 -0.265; C -2.620 4.482 -2.753; C -2.435 1.069 -4.453; C -3.326 -1.001 -2.420; C -5.043 1.454 -2.905; H 1.695 3.484 -3.631; H 0.634 3.032 -2.261; H 0.017 2.944 -3.928; H 0.758 1.084 -5.386; H 1.957 -0.079 -4.754; H 2.461 1.578 -5.183; H 0.135 -1.565 -3.835; H -0.498 -0.856 -2.335; H -0.047 -2.581 -2.375; H 2.448 -3.144 -2.511; H 3.595 -1.783 -2.651; H 2.482 -2.161 -3.997; H 4.987 2.313 -2.061; H 3.732 2.210 -3.324; H 5.106 1.066 -3.332; H 5.191 -0.693 -1.499; H 3.865 -0.717 -0.295; H 5.064 0.607 -0.291; H -1.684 -3.545 3.591; H -0.627 -3.052 2.232; H -0.021 -2.966 3.903; H -0.831 -1.145 5.378; H -2.051 -0.004 4.746; H -2.519 -1.678 5.148; H -0.252 1.535 3.907; H 0.430 0.819 2.433; H -0.022 2.546 2.451; H -2.536 3.091 2.537; H -3.672 1.718 2.618; H -2.609 2.085 4.005; H -4.969 -2.415 1.923; H -3.759 -2.301 3.230; H -5.162 -1.192 3.208; H -5.233 0.590 1.411; H -3.863 0.688 0.261; H -5.019 -0.670 0.170; H 0.289 -4.117 0.699; H 1.090 -3.412 -0.728; H 1.492 -5.060 -0.203; H 4.275 -3.212 -0.673; H 4.364 -4.807 0.110; H 5.139 -3.398 0.869; H 3.525 -4.127 3.481; H 2.850 -5.486 2.559; H 1.763 -4.342 3.383; H 2.461 -2.010 4.805; H 2.908 -0.332 5.208; H 1.364 -0.676 4.380; H 3.646 1.252 1.330; H 4.078 1.527 3.031; H 2.382 1.580 2.538; H 5.150 -2.424 3.194; H 5.622 -1.187 2.004; H 5.549 -0.780 3.735; H -0.213 4.043 -0.621; H -1.079 3.404 0.800; H -1.388 5.060 0.238; H -4.258 3.207 0.678; H -4.270 4.845 -0.019; H -5.086 3.510 -0.865; H -3.439 4.205 -3.435; H -2.764 5.542 -2.482; H -1.677 4.405 -3.316; H -2.455 2.119 -4.790; H -1.380 0.753 -4.402; H -2.937 0.458 -5.222; H -4.264 -1.405 -2.837; H -2.504 -1.551 -2.903; H -3.317 -1.243 -1.346; H -5.123 2.526 -3.142; H -5.601 1.273 -1.972; H -5.550 0.899 -3.712; H 1.396 1.703 -0.103; H -1.360 -1.704 0.086"}, "ZnC12H37N5Si3 (the monomer)": {"search": "The learned potential OrbMol-v2 relaxed 40 shaken starts, with its groups turned and its ligands swung about the metal. DFT relaxed the shape that it has in the crystal's start, and the potential's lowest. They ended within 0.3 kJ/mol. The potential then pulled loose donor atoms onto the metal, and searched again if that helped. DFT relaxed the result, which gained under 0.3 kJ/mol, if anything. A longer search with the potential, from another seed, then proposed a form. DFT relaxed that, which gained under 0.3 kJ/mol, if anything.", "net_unpaired_electrons": 0, "ligand_atoms_at_bonding_distance": "Zn has 2 N", "dipole_D": 1.31, "structure_Å": "Zn -0.227 -0.187 0.797; Si -2.009 0.814 -1.259; Si 2.189 0.233 2.582; Si 2.133 -2.076 0.497; N -1.916 0.366 0.387; N -0.319 0.830 -1.751; N -2.911 -0.354 -2.164; N -2.646 2.399 -1.515; N 1.462 -0.687 1.298; C 0.550 1.955 -1.410; C 0.150 0.111 -2.927; C -2.877 -1.780 -1.893; C -3.527 -0.041 -3.441; C -2.310 3.224 -2.659; C -3.786 2.894 -0.766; C 1.382 1.936 2.656; C 1.949 -0.601 4.256; C 4.037 0.468 2.295; C 3.484 -1.591 -0.726; C 0.763 -2.950 -0.461; C 2.868 -3.298 1.731; H -2.712 0.233 1.004; H 0.682 2.649 -2.266; H 0.120 2.529 -0.575; H 1.555 1.602 -1.110; H 1.155 -0.317 -2.754; H -0.536 -0.711 -3.173; H 0.226 0.774 -3.816; H -2.279 -2.340 -2.645; H -2.444 -1.968 -0.901; H -3.899 -2.206 -1.910; H -4.548 -0.465 -3.497; H -3.605 1.046 -3.577; H -2.954 -0.456 -4.299; H -2.009 4.243 -2.344; H -1.474 2.783 -3.223; H -3.164 3.339 -3.359; H -4.718 2.897 -1.369; H -3.959 2.273 0.125; H -3.611 3.932 -0.421; H 1.553 2.503 1.727; H 0.292 1.878 2.818; H 1.801 2.526 3.489; H 0.877 -0.733 4.478; H 2.390 -0.003 5.070; H 2.417 -1.598 4.279; H 4.580 -0.490 2.271; H 4.474 1.072 3.108; H 4.231 0.990 1.345; H 4.346 -1.132 -0.217; H 3.851 -2.471 -1.280; H 3.107 -0.862 -1.463; H -0.037 -3.308 0.208; H 1.163 -3.828 -0.995; H 0.305 -2.292 -1.218; H 3.694 -2.854 2.310; H 2.106 -3.645 2.448; H 3.270 -4.182 1.209"}}}, "run_times": ["r²SCAN single point on a molecule, to choose its spin, in VASP (116 atoms): 106 s on 32 vCPUs (AMD EPYC).", "rev-vdW-DF2 relaxation of a crystal and its cell in VASP (232 atoms): 1,564 s on 32 vCPUs (AMD EPYC).", "single points on a crystal, up to r²SCAN+rVV10, in VASP (232 atoms): 1,022 s on 32 vCPUs (Intel Xeon).", "single points on a crystal, up to PBE0, in VASP (232 atoms): 10,105 s on 32 vCPUs (AMD EPYC).", "rev-vdW-DF2 single point on a molecule in its crystal's shape, in VASP (116 atoms): 361 s on 32 vCPUs (AMD EPYC).", "a search of a molecule's shapes, with the learned potential OrbMol-v2, 4 runs (58 to 116 atoms): 84 to 499 s each on 8 vCPUs (Intel Xeon).", "rev-vdW-DF2 relaxation of a molecule in VASP, 2 runs (116 atoms): 1,675 to 2,460 s each on 32 vCPUs (AMD EPYC).", "single points on a molecule, up to r²SCAN+rVV10, in VASP (116 atoms): 1,275 s on 32 vCPUs (AMD EPYC).", "single points on a molecule, up to PBE0, in VASP (116 atoms): 1,192 s on 32 vCPUs (AMD EPYC).", "r²SCAN single point on a molecule, to choose its spin, in VASP (58 atoms): 70 s on 16 vCPUs (AMD EPYC).", "rev-vdW-DF2 relaxation of a molecule in VASP, 4 runs (58 atoms): 1,071 to 3,984 s each on 16 vCPUs (AMD EPYC, Intel Xeon).", "single points on a molecule, up to r²SCAN+rVV10, in VASP (58 atoms): 678 s on 16 vCPUs (AMD EPYC).", "single points on a molecule, up to PBE0, in VASP (58 atoms): 500 s on 16 vCPUs (AMD EPYC)."]}